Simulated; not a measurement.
{"formula": "Al2AsP", "space_group": "P-4m2", "property": "band gap under pressure", "method": {"name": "r²SCAN, from cells of slightly less and more volume with the shape and atoms relaxed, at 0 K", "program": "dft", "known_error": "In our tests of r²SCAN on nine mostly stiff crystals without moments, the gap's dE/d ln V was on average 1.0 eV from the measured one and its dE/dP 7 meV per GPa, though a soft crystal's error per GPa can be many times that."}, "notes": ["The remaining notes are on the crystal's structure and ground state.", "The gap in r²SCAN is typically 20 to 30% too narrow, by our tests."], "structure": {"cell": {"a": 3.943, "c": 5.578}, "sites": [["Al", "2g", 0, 0.5, 0.2581], ["As", "1a", 0, 0, 0], ["P", "1c", 0.5, 0.5, 0.5]], "relaxed_in": "r²SCAN", "starting_structure": "a calculated one, made by putting other elements into a structure from the Materials Project or the Crystallography Open Database and relaxing it with the learned potential PET-OMat"}, "values": {"gap_slope_with_pressure_meV_per_GPa": -22.8, "gap_slope_with_log_volume_eV": 1.89, "least_direct_gap_slope_with_log_volume_eV": 1.58, "hydrostatic_bulk_modulus_GPa": 83.0}, "ground_state": {"method": "r²SCAN", "program": "dft", "energy_above_hull_meV_per_atom": 7, "band_gap_eV": 1.59, "magnetic_order": "none"}, "notes_on_the_results": {"notes": ["With 2% less and more volume (steps of 0.02 in ln V), and the shape and atoms relaxed, the pressure changes by +1.73 and −1.59 GPa, which is a bulk modulus of 83.0 GPa. Each 1% of volume changes a by 0.34% and c by 0.33%.", "The r²SCAN gap changes by −39 meV when squeezed and by +37 meV when stretched, so dE/d ln V is 1.89 eV and dE/dP is −22.8 meV per GPa.", "The least direct gap changes by −33 meV when squeezed and by +31 meV when stretched, so its dE/d ln V is 1.58 eV and its dE/dP is −19.0 meV per GPa."]}, "run_times": {"this_property": ["r²SCAN relaxation in a fixed cell, 5 runs (4 atoms, 490 k-points): from 11 s (1 step) to 19 s (3 steps) on 4 vCPUs (AMD EPYC), summing to 65 s.", "r²SCAN single point with band energies, 3 runs (4 atoms, 96 k-points): from 7 s (bands at 49 k-points) to 8 s (bands at 44 k-points) on 4 vCPUs (AMD EPYC), summing to 23 s.", "Together these used 5.9 vCPU-minutes."]}}